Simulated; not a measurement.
{"formula": "TlEr2Cu3S5", "space_group": "Cmcm", "property": "refractive index and optical absorption", "method": {"name": "r²SCAN by independent particles, moved to HSE06's gap, without excitons, local fields, phonons or spin–orbit coupling", "program": "our DFT code"}, "notes": ["If p, d or f levels of Tl form a band edge, spin–orbit coupling mixes them, which can brighten a weak or forbidden transition, though not one that parity forbids, and can shrink the spread between polarisations. The 4f electrons of Er are held in the core, so every transition from or to them is missing, and the real crystal can absorb light below these onsets.", "Spin–orbit coupling, which is left out, narrows the band gap by an estimated 0.10 eV, but hardly changes the least direct one.", "The onsets share the error of HSE06's gap. In our tests on 80 compounds of Cu or Ag, HSE06 missed the measured gap by 0.35 eV on average, and was usually too narrow.", "Coordinates of k are in the reciprocal axes of the conventional cell.", "The remaining notes are on the crystal's structure and ground state.", "Er is calculated as trivalent, with its 4f electrons held in the core, so their moment and levels are left out. Its PAW file is pslibrary's, regenerated with an added f projector that was set by agreement with VASP.", "r²SCAN puts Cu's and Ag's filled d levels too high, so such a compound's gap is typically 0.6 to 1.1 eV too narrow, and can close.", "The ground state's values with spin–orbit coupling are our DFT code's without it, plus the changes that VASP finds in r²SCAN, since our DFT code can't add it with our PAW files that hold 4f electrons in the core."], "values": {"refractive_index_at_long_wavelengths": 2.73, "electronic_permittivity": 7.46, "refractive_index_at_589_nm": 2.98, "refractive_index_at_589_nm_by_polarisation": {"along a": 2.91, "along b": 2.96, "along c": 3.08}, "birefringence_at_long_wavelengths": 0.102, "birefringence_at_589_nm": 0.165, "abbe_number": null, "onset_of_direct_absorption_at_1_per_μm_eV": 2.7, "onset_above_band_gap_eV": 0.39, "onset_of_direct_absorption_at_10_per_μm_eV": 3.11, "direct_absorption_at_589_nm_per_μm": 0, "efficiency_of_an_ideal_solar_cell_0.5_μm_thick_by_direct_absorption_percent": 7.3}, "structure": {"cell": {"a": 3.896, "b": 13.742, "c": 16.3}, "sites": [["Tl", "4c", 0, 0.0697, 0.25], ["Er", "8f", 0, 0.1922, 0.5935], ["Cu", "4c", 0, 0.3527, 0.25], ["Cu", "8f", 0, 0.4172, 0.5376], ["S", "4c", 0, 0.7606, 0.25], ["S", "8f", 0, 0.1673, 0.0699], ["S", "8f", 0, 0.4386, 0.1143]], "relaxed_in": "r²SCAN", "starting_structure": "a calculated one from the Materials Project"}, "ground_state": {"method": "r²SCAN", "program": "our DFT code", "energy_above_hull_meV_per_atom": 0, "magnetic_order_without_4f_moments": "none"}, "notes_on_the_results": {"notes": ["Every transition is moved up by 0.76 eV, which makes the least direct gap 2.61 eV, as in HSE06. The band gap in HSE06 is 2.31 eV, and without phonons nothing is absorbed between the two.", "The transition across r²SCAN's least direct gap, at the zone-boundary point k = (0, 1, 0), is forbidden or nearly so: its Kane energy 2|p|²/m is under 0.01 eV. The first transition at that point whose mean Kane energy is 1 eV or more lies 0.49 eV higher.", "Some polarisation reaches 1 per μm at 2.65 eV, and at 2.80 eV all of them do, a spread of 0.15 eV. By axis, it is first reached at 2.80 eV along a, 2.65 eV along b and 2.73 eV along c.", "Up to 10 eV, the mean ε₂, smoothed, has peaks of 9.5 at 4.2 eV and 8.1 at 6.4 eV.", "The mean index rises by 0.2663 from 656 to 486 nm, for an Abbe number of 7.4, which doesn't count, since the crystal absorbs at or near those wavelengths.", "Sunlight (AM1.5G) offers 8.8 mA/cm² above the band gap of 2.31 eV, of which a film 500 nm thick on a mirror, with no reflection at its front, absorbs 4.0 by direct transitions. With only the radiative loss of a perfect absorber with that gap, a film's efficiency would be 7.3%."], "on_the_method": {"known_error": "We have no test with 4f electrons held in the core, and in our tests on 54 other crystals with direct gaps over 1.2 eV, it missed the refractive index measured below the gap by 3% on average."}}, "run_times": {"this_property": ["Our DFT code, HSE06 single point with band energies (22 atoms, 24 k-points, bands at 4 k-points): 4.5 min on 16 vCPUs (AMD EPYC).", "Our DFT code, r²SCAN single point with independent-particle optics, 2 runs (22 atoms, 48 k-points): 56 s (1 k-point for the optics, 56 empty bands) and 17 min (104 empty bands) on 4 vCPUs (AMD EPYC).", "Together these used 2.4 vCPU-hours."]}}